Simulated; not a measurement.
{"material": "amorphous Y₂O₃ on monolayer MoTe₂", "family": "amorphous insulators on monolayer channels", "design": {"channel": "MoTe2", "host": "Y", "guest": null, "share": 0.2, "nitrogen": 0}, "what": "one periodic stack of amorphous Y₂O₃ and monolayer MoTe₂, with two interfaces", "formula": "Mo12Y54H8O85Te24", "method": "A stack is periodic, with one perfect trigonal prismatic sheet of 12 formula units between the two faces of a film of the insulator. The film was melted and quenched alone by the learned potential PET-MAD, with every mass set to 25 u, and four hydrogens on each face, which extra anions balance (two H₂O in an oxide). Restraints kept it within 21 Å, the anions apart, and each hydrogen on an anion near its face. That potential, with D3's dispersion, laid the sheet on the film and set the stack's height. Then r²SCAN+rVV10 relaxed its atoms for up to about eight steps at Γ, and r²SCAN at one other k-point lined up the sheet and the film's middle by the potentials at their atoms. The insulator's edges are medians over 6 cells of the glass alone, which PET-MAD quenched and r²SCAN relaxed. They are from PBE0 with 1/ε∞ of exact exchange, in one snapshot of PET-MAD's zero-point and 300 K vibrations. The sheet is cut from the 2H crystal, as r²SCAN+rVV10 relaxes that. Its edges are the free sheet's in HSE06, each moved as spin–orbit coupling moves r²SCAN's. The code is our DFT code, but for the crystal, the spin–orbit shifts and the glass's ε∞, which are VASP's.", "check_against_measurements": {"summary": "This method failed its check, against 20 barriers for holes by photoemission on MoS₂ and WS₂ of one or more layers. A change of insulator was 1.31 eV off (root mean square), where 0.5 was allowed and predicting no change gives 1.28. The values were 1.0 eV off, and the worst, one each of TiO₂ and ZnO, 2.5 eV. Three changes of channel on silica were 0.95 eV off, against 0.57. Six conduction edges by internal photoemission were from 0.4 eV too low to 1.4 eV too high. These figures are from before hydrogen was tethered to the anions in the melt. The channel's gap, which the barrier for electrons subtracts, is unchecked, as are the density, the permittivity and the bonds.", "properties": {}}, "caveats": ["The barriers rest on the dipoles of the film's faces, which the potential and the assumed amount of hydrogen set, and the standard errors leave that out. The potential feels no long-range field, and nothing keeps a film unpolarised. So a stack's barriers are for the film's middle, between faces whose own can differ by 2 eV. An insulator that is grown on a sheet may meet it quite differently, and its screening of the sheet's gap isn't included.", "A stack has a gap if r²SCAN gives it over 0.3 eV at its one k-point. The others are averaged in, and the mean is unsound if they are the majority.", "By our own rule, a cell is partly crystallised if its cations' strongest Bragg peak is over half a perfect crystal's. Glassy ones have 0.15 to 0.4 of it, and some lie between.", "The hybrid's gaps of these glasses can miss those of real films by about 2 eV either way. Silica's is 9.9 eV against a measured 8.9 (Afanas'ev and Stesmans, 2000).", "The quick quench leaves defects in some films, such as molecules of water, or silicon with under four anions."], "this_stack": {"electron_barrier_ev": 3.027, "hole_barrier_ev": 1.063, "r2scan_gap_at_one_k_point_ev": 1.223}, "mean_of_all_stacks": {"electron_barrier_ev": 2.704, "hole_barrier_ev": 1.387, "percent_with_a_gap": 100.0}, "partly_crystallised": false, "strongest_bragg_peak_of_the_cations": 0.433, "closest_pair_across_without_hydrogen": {"atoms": "Te–O", "angstrom": 3.17}, "hydrogens_on_no_anion": 0, "oxygens_with_two_or_more_hydrogens": 0, "quench_ps": 14.7, "structure_from_learned_potential": {"lattice_angstrom": [[12.271, 0.0, 0.0], [-6.135, 10.627, 0.0], [0.0, 0.0, 26.195]], "sites_fractional": [["Mo", 0.1756, 0.6632, 0.0677], ["Te", 0.844, 0.3301, 0.9984], ["Te", 0.8432, 0.3323, 0.1348], ["Mo", 0.3447, 0.9988, 0.0668], ["Te", 0.0113, 0.6629, 0.997], ["Te", 0.0089, 0.6654, 0.1346], ["Mo", 0.1759, 0.1654, 0.0668], ["Te", 0.8421, 0.8302, 0.9971], ["Te", 0.8476, 0.8303, 0.1309], ["Mo", 0.3422, 0.4986, 0.0692], ["Te", 0.0094, 0.1645, 0.9973], ["Te", 0.0083, 0.162, 0.1352], ["Mo", 0.5097, 0.8317, 0.0673], ["Te", 0.1774, 0.4976, 0.9994], ["Te", 0.1742, 0.4968, 0.1372], ["Mo", 0.5095, 0.333, 0.0682], ["Te", 0.1794, 0.0001, 0.9976], ["Te", 0.1763, 0.9975, 0.134], ["Mo", 0.6754, 0.6629, 0.0661], ["Te", 0.3437, 0.3356, 1.0], ["Te", 0.341, 0.3296, 0.1368], ["Mo", 0.8425, 0.9985, 0.0654], ["Te", 0.507, 0.6629, 0.9993], ["Te", 0.5128, 0.6662, 0.1358], ["Mo", 0.6764, 0.1643, 0.0671], ["Te", 0.3416, 0.8288, 0.9993], ["Te", 0.3426, 0.8317, 0.1358], ["Mo", 0.8429, 0.4986, 0.066], ["Te", 0.5115, 0.1683, 0.9996], ["Te", 0.5098, 0.165, 0.136], ["Mo", 0.0131, 0.8312, 0.0644], ["Te", 0.6743, 0.4963, 0.9978], ["Te", 0.6781, 0.4993, 0.1355], ["Mo", 0.0105, 0.3302, 0.0674], ["Te", 0.6737, 0.9967, 0.9975], ["Te", 0.678, 0.9985, 0.1352], ["Y", 0.1043, 0.8335, 0.3859], ["O", 0.8907, 0.9426, 0.6034], ["O", 0.0222, 0.1064, 0.4618], ["O", 0.6125, 0.8647, 0.7787], ["O", 0.2173, 0.683, 0.5525], ["O", 0.2802, 0.3092, 0.4385], ["O", 0.6637, 0.442, 0.655], ["Y", 0.278, 0.6588, 0.4697], ["O", 0.7723, 0.03, 0.8588], ["O", 0.097, 0.2957, 0.8662], ["Y", 0.375, 0.6271, 0.5737], ["O", 0.3516, 0.198, 0.893], ["Y", 0.5492, 0.6128, 0.3592], ["O", 0.6367, 0.3154, 0.2668], ["Y", 0.4909, 0.3951, 0.6135], ["Y", 0.0027, 0.8838, 0.6478], ["O", 0.4579, 0.0053, 0.8991], ["O", 0.6867, 0.9952, 0.428], ["O", 0.9123, 0.2247, 0.4032], ["O", 0.9352, 0.0458, 0.3338], ["O", 0.3372, 0.3034, 0.557], ["O", 0.716, 0.9166, 0.5339], ["Y", 0.2848, 0.0885, 0.5891], ["O", 0.4065, 0.6489, 0.2934], ["Y", 0.2105, 0.1155, 0.4704], ["O", 0.7154, 0.6181, 0.3211], ["O", 0.3592, 0.7527, 0.8304], ["Y", 0.5839, 0.9766, 0.5566], ["O", 0.7694, 0.3492, 0.4614], ["O", 0.6106, 0.4677, 0.5421], ["O", 0.6911, 0.0907, 0.6209], ["Y", 0.1523, 0.2972, 0.5681], ["O", 0.1186, 0.0879, 0.5545], ["O", 0.0732, 0.5666, 0.7848], ["Y", 0.707, 0.1793, 0.415], ["Y", 0.599, 0.8079, 0.4625], ["O", 0.39, 0.6896, 0.7317], ["O", 0.9632, 0.0057, 0.708], ["O", 0.4887, 0.9265, 0.2796], ["O", 0.0162, 0.855, 0.4651], ["Y", 0.2502, 0.7742, 0.6306], ["O", 0.5683, 0.2117, 0.7107], ["O", 0.0149, 0.3066, 0.5214], ["O", 0.4486, 0.8428, 0.4967], ["O", 0.4548, 0.8171, 0.6138], ["O", 0.146, 0.1327, 0.7824], ["Y", 0.794, 0.5658, 0.5822], ["O", 0.7409, 0.0762, 0.7222], ["Y", 0.4359, 0.2933, 0.3877], ["O", 0.085, 0.5074, 0.4489], ["Y", 0.8422, 0.0581, 0.6515], ["Y", 0.5485, 0.8932, 0.7001], ["Y", 0.1191, 0.7907, 0.5188], ["O", 0.6889, 0.8457, 0.6711], ["O", 0.568, 0.4987, 0.4233], ["O", 0.4991, 0.2083, 0.5932], ["Y", 0.9248, 0.9499, 0.523], ["O", 0.2241, 0.8014, 0.4474], ["Y", 0.0449, 0.9207, 0.7721], ["Y", 0.6836, 0.2659, 0.6403], ["Y", 0.06, 0.4173, 0.6659], ["Y", 0.3762, 0.0647, 0.7387], ["Y", 0.482, 0.6596, 0.8024], ["Y", 0.3718, 0.5173, 0.6949], ["O", 0.1316, 0.4173, 0.357], ["O", 0.1412, 0.8586, 0.6013], ["O", 0.9243, 0.6313, 0.3905], ["Y", 0.4416, 0.4551, 0.4916], ["O", 0.1643, 0.3838, 0.7232], ["Y", 0.8651, 0.0195, 0.4097], ["Y", 0.0461, 0.5432, 0.3715], ["O", 0.4645, 0.002, 0.3789], ["O", 0.3741, 0.3379, 0.6871], ["O", 0.4982, 0.5834, 0.6263], ["Y", 0.8283, 0.8239, 0.3127], ["Y", 0.5659, 0.9409, 0.8479], ["O", 0.6085, 0.2775, 0.3669], ["O", 0.2768, 0.486, 0.508], ["Y", 0.2428, 0.7445, 0.7592], ["Y", 0.5629, 0.8112, 0.256], ["O", 0.2117, 0.0534, 0.3913], ["Y", 0.1365, 0.0878, 0.3199], ["O", 0.4109, 0.4212, 0.3338], ["O", 0.8978, 0.4065, 0.3234], ["O", 0.2113, 0.0566, 0.6733], ["O", 0.9581, 0.7553, 0.7203], ["O", 0.0342, 0.228, 0.6405], ["Y", 0.9271, 0.5565, 0.7319], ["O", 0.5541, 0.7563, 0.8787], ["Y", 0.6836, 0.7577, 0.5915], ["O", 0.1188, 0.6265, 0.6815], ["Y", 0.7492, 0.4552, 0.3313], ["Y", 0.9304, 0.4277, 0.5093], ["O", 0.8086, 0.7064, 0.6399], ["Y", 0.1049, 0.3296, 0.444], ["O", 0.519, 0.0593, 0.7943], ["Y", 0.1167, 0.4142, 0.7999], ["O", 0.9343, 0.6109, 0.5187], ["O", 0.2142, 0.9035, 0.7806], ["Y", 0.4068, 0.9909, 0.4594], ["O", 0.7475, 0.4354, 0.7684], ["O", 0.0314, 0.8855, 0.3172], ["Y", 0.1564, 0.1941, 0.7024], ["Y", 0.5302, 0.1172, 0.3076], ["O", 0.1243, 0.2501, 0.283], ["O", 0.433, 0.2492, 0.7944], ["Y", 0.5663, 0.3899, 0.7362], ["O", 0.8684, 0.3685, 0.6919], ["Y", 0.9519, 0.2494, 0.3219], ["O", 0.3636, 0.168, 0.3057], ["O", 0.5661, 0.5803, 0.7451], ["O", 0.1936, 0.7285, 0.347], ["O", 0.7666, 0.8684, 0.2393], ["O", 0.6437, 0.8138, 0.3275], ["Y", 0.2679, 0.4411, 0.3003], ["Y", 0.882, 0.2214, 0.8751], ["Y", 0.75, 0.7358, 0.7189], ["Y", 0.3935, 0.8024, 0.3482], ["O", 0.7251, 0.1309, 0.3244], ["O", 0.7678, 0.8039, 0.4234], ["O", 0.8463, 0.8458, 0.7894], ["Y", 0.5161, 0.1853, 0.8552], ["O", 0.7143, 0.237, 0.8542], ["O", 0.2763, 0.997, 0.5168], ["O", 0.2366, 0.4753, 0.6228], ["Y", 0.6041, 0.2878, 0.5144], ["O", 0.4301, 0.6886, 0.4096], ["Y", 0.7346, 0.2383, 0.7644], ["Y", 0.2664, 0.2726, 0.8366], ["O", 0.3245, 0.4628, 0.8085], ["O", 0.5901, 0.1069, 0.4968], ["Y", 0.8243, 0.0109, 0.7805], ["O", 0.3615, 0.8975, 0.6979], ["O", 0.4366, 0.2107, 0.4626], ["O", 0.53, 0.6555, 0.5228], ["O", 0.7866, 0.3786, 0.5717], ["O", 0.8081, 0.7368, 0.5345], ["Y", 0.8248, 0.6705, 0.4563], ["O", 0.9155, 0.2491, 0.7942], ["H", 0.401, 0.239, 0.2827], ["H", 0.656, 0.3337, 0.2312], ["H", 0.821, 0.9086, 0.2108], ["H", 0.6982, 0.042, 0.3259], ["H", 0.3191, 0.7277, 0.8632], ["H", 0.6358, 0.7747, 0.8899], ["H", 0.3112, 0.1562, 0.9242], ["H", 0.3697, 0.9538, 0.9036]]}, "structure_after_r2scan": {"lattice_angstrom": [[12.271, 0.0, 0.0], [-6.135, 10.627, 0.0], [0.0, 0.0, 26.195]], "sites_fractional": [["Mo", 0.2302, 0.6473, 0.0815], ["Te", 0.8997, 0.315, 0.0124], ["Te", 0.8979, 0.3152, 0.1502], ["Mo", 0.4004, 0.9838, 0.0812], ["Te", 0.066, 0.648, 0.0118], ["Te", 0.065, 0.649, 0.1504], ["Mo", 0.2306, 0.1489, 0.0824], ["Te", 0.8987, 0.8154, 0.0123], ["Te", 0.9028, 0.8168, 0.1502], ["Mo", 0.3989, 0.4839, 0.0832], ["Te", 0.0656, 0.1482, 0.0126], ["Te", 0.0633, 0.146, 0.1514], ["Mo", 0.5638, 0.8152, 0.0811], ["Te", 0.2322, 0.4804, 0.0135], ["Te", 0.2295, 0.4808, 0.1511], ["Mo", 0.5662, 0.3161, 0.0832], ["Te", 0.2331, 0.9842, 0.0129], ["Te", 0.2317, 0.9807, 0.15], ["Mo", 0.7336, 0.6512, 0.0821], ["Te", 0.4, 0.3182, 0.0155], ["Te", 0.3977, 0.3152, 0.1518], ["Mo", 0.8993, 0.9817, 0.0813], ["Te", 0.5649, 0.6484, 0.0133], ["Te", 0.5671, 0.6509, 0.1505], ["Mo", 0.7304, 0.151, 0.0808], ["Te", 0.3973, 0.8146, 0.0126], ["Te", 0.3962, 0.8146, 0.1497], ["Mo", 0.9006, 0.4828, 0.0811], ["Te", 0.5653, 0.1525, 0.0125], ["Te", 0.5649, 0.1479, 0.1511], ["Mo", 0.066, 0.8142, 0.0804], ["Te", 0.7314, 0.4825, 0.0137], ["Te", 0.736, 0.4854, 0.1503], ["Mo", 0.0645, 0.3125, 0.082], ["Te", 0.7311, 0.9826, 0.0125], ["Te", 0.7315, 0.9852, 0.1484], ["Y", 0.1085, 0.8493, 0.3798], ["O", 0.8715, 0.9477, 0.5995], ["O", 0.0123, 0.1211, 0.4634], ["O", 0.596, 0.8657, 0.7751], ["O", 0.2121, 0.6923, 0.5479], ["O", 0.2618, 0.31, 0.4359], ["O", 0.6513, 0.4472, 0.6498], ["Y", 0.2666, 0.665, 0.4651], ["O", 0.7535, 0.0328, 0.8543], ["O", 0.0799, 0.2973, 0.8628], ["Y", 0.3648, 0.6311, 0.5681], ["O", 0.3481, 0.2114, 0.892], ["Y", 0.5107, 0.5932, 0.3526], ["O", 0.606, 0.3151, 0.2689], ["Y", 0.4778, 0.3982, 0.6077], ["Y", 0.9903, 0.8909, 0.642], ["O", 0.4594, 0.0183, 0.9002], ["O", 0.669, 0.0008, 0.4195], ["O", 0.9005, 0.2363, 0.402], ["O", 0.9216, 0.0575, 0.3342], ["O", 0.3218, 0.305, 0.5517], ["O", 0.7058, 0.922, 0.5242], ["Y", 0.2748, 0.0916, 0.5872], ["O", 0.3964, 0.6453, 0.2874], ["Y", 0.1947, 0.1169, 0.4695], ["O", 0.6855, 0.6058, 0.3203], ["O", 0.3446, 0.7554, 0.8255], ["Y", 0.5777, 0.985, 0.5487], ["O", 0.7579, 0.3707, 0.4532], ["O", 0.5964, 0.4736, 0.5363], ["O", 0.6829, 0.0974, 0.6139], ["Y", 0.1379, 0.3004, 0.5639], ["O", 0.1052, 0.0844, 0.5551], ["O", 0.0596, 0.5664, 0.7793], ["Y", 0.6996, 0.1933, 0.4112], ["Y", 0.5863, 0.8113, 0.4528], ["O", 0.3761, 0.6905, 0.7269], ["O", 0.9533, 0.0112, 0.7027], ["O", 0.484, 0.924, 0.2766], ["O", 0.0171, 0.8732, 0.464], ["Y", 0.2429, 0.7789, 0.6268], ["O", 0.556, 0.2147, 0.7059], ["O", 0.003, 0.32, 0.5192], ["O", 0.4419, 0.8517, 0.4888], ["O", 0.4494, 0.8226, 0.6079], ["O", 0.1346, 0.138, 0.7785], ["Y", 0.7792, 0.5718, 0.5773], ["O", 0.7245, 0.078, 0.718], ["Y", 0.3988, 0.2767, 0.3827], ["O", 0.0723, 0.5161, 0.4441], ["Y", 0.8304, 0.0656, 0.6483], ["Y", 0.536, 0.8947, 0.6956], ["Y", 0.115, 0.8007, 0.5165], ["O", 0.6776, 0.8491, 0.6683], ["O", 0.5343, 0.4821, 0.4141], ["O", 0.4891, 0.2151, 0.5878], ["Y", 0.9125, 0.9567, 0.52], ["O", 0.2129, 0.8075, 0.4435], ["Y", 0.0337, 0.9259, 0.7655], ["Y", 0.6714, 0.2704, 0.6342], ["Y", 0.05, 0.4221, 0.6614], ["Y", 0.3624, 0.067, 0.7346], ["Y", 0.4675, 0.6602, 0.7979], ["Y", 0.3612, 0.5216, 0.6889], ["O", 0.1105, 0.4234, 0.3494], ["O", 0.1343, 0.8645, 0.5991], ["O", 0.9219, 0.6593, 0.3855], ["Y", 0.4255, 0.4569, 0.4856], ["O", 0.1548, 0.3886, 0.7187], ["Y", 0.856, 0.0359, 0.4099], ["Y", 0.0246, 0.5482, 0.3679], ["O", 0.413, 0.9834, 0.3705], ["O", 0.3627, 0.341, 0.6813], ["O", 0.4879, 0.5876, 0.6202], ["Y", 0.8117, 0.8075, 0.3275], ["Y", 0.5474, 0.9397, 0.8441], ["O", 0.5762, 0.2586, 0.3666], ["O", 0.262, 0.4896, 0.5026], ["Y", 0.2288, 0.7457, 0.754], ["Y", 0.5683, 0.8133, 0.2588], ["O", 0.1991, 0.0707, 0.3868], ["Y", 0.1152, 0.0945, 0.3147], ["O", 0.3684, 0.4018, 0.3267], ["O", 0.8664, 0.4044, 0.3256], ["O", 0.2005, 0.0585, 0.6725], ["O", 0.9461, 0.759, 0.714], ["O", 0.0239, 0.2331, 0.6367], ["Y", 0.9152, 0.5601, 0.7263], ["O", 0.5352, 0.7552, 0.8759], ["Y", 0.6706, 0.7661, 0.5867], ["O", 0.1088, 0.6307, 0.6769], ["Y", 0.7134, 0.4438, 0.3354], ["Y", 0.9166, 0.4368, 0.5043], ["O", 0.7956, 0.7126, 0.6343], ["Y", 0.0955, 0.3403, 0.4415], ["O", 0.5061, 0.0639, 0.7921], ["Y", 0.1039, 0.4151, 0.7954], ["O", 0.9276, 0.6222, 0.5153], ["O", 0.2002, 0.9047, 0.7753], ["Y", 0.3964, 0.9969, 0.454], ["O", 0.7352, 0.4404, 0.7622], ["O", 0.0188, 0.895, 0.3154], ["Y", 0.1454, 0.1989, 0.6984], ["Y", 0.5058, 0.1091, 0.3048], ["O", 0.0932, 0.2517, 0.2736], ["O", 0.4202, 0.2526, 0.7908], ["Y", 0.5523, 0.3919, 0.7307], ["O", 0.8568, 0.3721, 0.6865], ["Y", 0.931, 0.2538, 0.3188], ["O", 0.3376, 0.1565, 0.2977], ["O", 0.5508, 0.582, 0.7401], ["O", 0.1748, 0.7266, 0.3399], ["O", 0.7715, 0.8573, 0.2468], ["O", 0.6243, 0.8035, 0.3328], ["Y", 0.2405, 0.4411, 0.2911], ["Y", 0.8677, 0.225, 0.8689], ["Y", 0.7375, 0.7353, 0.7133], ["Y", 0.3727, 0.7955, 0.3417], ["O", 0.7069, 0.1332, 0.3223], ["O", 0.7757, 0.8211, 0.4183], ["O", 0.8341, 0.8486, 0.7833], ["Y", 0.5063, 0.1904, 0.8512], ["O", 0.7059, 0.2502, 0.85], ["O", 0.2719, 0.0026, 0.5149], ["O", 0.2255, 0.4797, 0.6177], ["Y", 0.5895, 0.2955, 0.5079], ["O", 0.4091, 0.6836, 0.4041], ["Y", 0.7217, 0.2429, 0.7591], ["Y", 0.2551, 0.275, 0.8333], ["O", 0.3097, 0.4637, 0.8061], ["O", 0.5856, 0.1192, 0.4893], ["Y", 0.8052, 0.0089, 0.7763], ["O", 0.3511, 0.9005, 0.6941], ["O", 0.4171, 0.2095, 0.4588], ["O", 0.5168, 0.6615, 0.5149], ["O", 0.7707, 0.3846, 0.5651], ["O", 0.7987, 0.7453, 0.531], ["Y", 0.8329, 0.6895, 0.4545], ["O", 0.9015, 0.2504, 0.789], ["H", 0.3789, 0.23, 0.2759], ["H", 0.6222, 0.3453, 0.2343], ["H", 0.842, 0.9398, 0.2398], ["H", 0.684, 0.046, 0.3277], ["H", 0.3029, 0.7273, 0.858], ["H", 0.6173, 0.7751, 0.888], ["H", 0.3191, 0.1852, 0.9263], ["H", 0.3748, 0.9686, 0.9129]]}, "definitions": "The barrier for holes is the channel's valence edge less the insulator's, and that for electrons is the insulator's conduction edge less the channel's. By our own rule, the glass's valence edge passes over one filled level for every 20 anions, which in oxides usually puts it 0.2 to 0.7 eV under the highest, and with nitrogen can put it further. Its conduction edge passes over up to as many empty levels that are spread over fewer than ten atoms.", "run_times": ["r²SCAN and HSE06 on the channel in our DFT code, 2 runs (3 to 12 atoms): 17 to 235 s each on 16 vCPUs (AMD EPYC, Intel Xeon).", "melt, quench and vibrations of the glass with PET-MAD, 6 runs (100 atoms): 794 to 1,457 s each on 4 vCPUs (AMD EPYC, Intel Xeon).", "r²SCAN relaxation of the glass in our DFT code, 6 runs (100 atoms): 71 to 793 s each on 16 vCPUs (AMD EPYC, Intel Xeon).", "levels of the glass in our DFT code, once with HSE06 and twice with dielectric-dependent PBE0, 6 runs (100 atoms): 268 to 374 s each on 16 vCPUs (AMD EPYC, Intel Xeon).", "melt and quench of the film with PET-MAD, 16 runs (147 atoms): 976 to 3,776 s each on 4 vCPUs (AMD EPYC, Intel Xeon).", "relaxation of the sheet on the film with PET-MAD and D3, 16 runs (183 atoms): 474 to 769 s each on 4 vCPUs (AMD EPYC).", "r²SCAN+rVV10 relaxation of the stack in our DFT code, 15 runs (183 atoms): 103 to 216 s each on 16 vCPUs (AMD EPYC, Intel Xeon).", "r²SCAN+rVV10 relaxation of the stack in our DFT code, with no result as it stopped with an error, 2 runs: 3,392 to 3,500 s each on 16 vCPUs (AMD EPYC)."]}